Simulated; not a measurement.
{"reaction": "CoCp(C2H4)2 + H2 → CoH(C2H4)2 + CpH", "what": "Exchange of Cp in (cyclopentadienyl)bis(ethylene)cobalt with H2, in the gas", "ligands": {"Cp": "cyclopentadienyl", "C2H4": "ethylene"}, "about": "Each species is calculated as one uncharged molecule in vacuum, in its lowest form found, whatever its form in a real solid, liquid or vapour. Molecules are chosen to fill series, and some have never been made.", "series": ["Exchange of Cp in MCp(C2H4)2 with H2, in the gas", "Exchange of X in Co(C2H4)2X with H2, in the gas"], "method": {"program": "The DFT code, in Gaussian basis sets, with all electrons and scalar relativity (X2C).", "structures": "Shapes, conformers and spins were searched with the learned potential OrbMol-v2. The lowest few of each spin were then relaxed in PBE0-D3(BJ), which also gave the harmonic vibrations. That used x2c-TZVPPall on C and H, and the energies' basis on other atoms.", "energies": "Single points on those structures, each with a search for lower electronic states, in x2c-TZVPPall (quadruple zeta from K on) with added diffuse functions, and with no counterpoise correction. Open shells are unrestricted, and so is a singlet where that lowers it. Each species has the spin that is lowest in ωB97M-V, which is the main method. ωB97M(2) is a double hybrid. Its second-order term can fail badly for a partly filled d shell, above all in the first row.", "CCSD(T)": "On restricted Hartree–Fock orbitals, in x2c-TZVPPall, plus MP2's change on going to x2c-QZVPPall with added diffuse functions. Hf to Hg instead have cc-pwCVTZ-PP and cc-pwCVQZ-PP, with core potentials. The valence is correlated, with any shells just under it, and the rest is frozen. It isn't extrapolated to a complete basis.", "thermal_terms": "An ideal gas at 1 bar, of rigid rotors with PBE0-D3(BJ)'s unscaled harmonic vibrations. The entropy of modes under about 100 cm⁻¹ is damped by Grimme's formula. Only one conformer counts, so entropies and free energies of floppy molecules are rough. All the methods share these terms, and the spin–orbit shift.", "charges_and_bond_orders": "Intrinsic charges and spin populations come from the DFT code's own form of intrinsic atomic orbitals, and bond orders are Wiberg–Mayer indices in similar orbitals.", "spin_orbit_coupling": "Only degenerate radicals' first-order lowering is counted, from their PBE0 orbitals, or for a free atom from the DFT code's built-in PBE atom."}, "check_against_measurements": "This reaction counts as unchecked, as the check had too few cases like it. On 30 measured exchange enthalpies (nearly all the mean, per ligand, of replacing all of a centre's halides, methyls or hydrides with HF or water), ωB97M-V is off by a mean of 5 kJ/mol (11%), and passes the marks that were set beforehand.", "check_of_the_search": "Of 139 random reactions that were searched again, with 2.5 times the effort and other random starts, 0 of 263 species and 2 of 32 saddles came out over 4 kJ/mol lower. The largest fall in a barrier was 41 kJ/mol (13%). The reaction enthalpies moved by a mean of 0.1 kJ/mol (0.04%). That leaves out 1 whose repeat hadn't ended.", "doubts": ["Some of these results are doubtful; see the notes after them."], "products_less_reactants": {"enthalpy_at_298_K_kJ_per_mol": {"ωB97M-V": 133.0, "PBE0-D3(BJ)": 127.8, "r²SCAN-D4": 183.0, "ωB97M(2)": 346.5, "CCSD(T)": 227.7}, "agreement": "The 5 values agree on its sign. They span 219 kJ/mol, or 164% of ωB97M-V's.", "its_parts_kJ_per_mol": {"ωB97M-V electronic energy": 132.9, "spin–orbit shift": 0.0, "PBE0-D3(BJ) zero-point energy": 1.9, "heating to 298 K": -1.9}, "PBE0-D3(BJ)_entropy_at_298_K_J_per_mol_K": 91, "ωB97M-V_Gibbs_energy_at_1_bar_kJ_per_mol": {"298 K": 106, "500 K": 88, "700 K": 70}, "D3(BJ)_dispersion's_part_of_PBE0's_value_kJ_per_mol": 18.6}, "barrier": {"path": "One step, in the reactant's spin, in which one molecule of the co-reactant binds to the centre, and passes a hydrogen to the leaving ligand's donor atom. No other mechanism was searched, and one may be faster. Oxidative addition followed by reductive elimination, a common path on a centre with d electrons to spare, wasn't searched. No saddle in the product's spin was searched, nor the crossing to it, so the real rate may be higher or lower by powers of ten.", "search": "It's the lowest found in 32 tries with the learned potential OrbMol-v2, refined in PBE0-D3(BJ). It was followed downhill to both sides in PBE0-D3(BJ) too.", "check_against_measurements": "This kind of step is unchecked, as the check had no such case. A check on 9 measured activation energies (of β-hydride elimination from alkyls of B, Al and Ga, and of the decay of SiH4, Si2H6 and GeH4) missed its marks, as only 5 gave a saddle in PBE0. With ωB97M-V added for such saddles, 9 of the same cases give one, and ωB97M-V is off by a mean of 10 kJ/mol (6.3%), and most on Si2H6, whose saddle lies under its products. Its changes between like molecules are 83% off, and too few are clear for a verdict.", "notes": ["The saddle is a singlet, and leads to products of that spin or to their complex. Reaching the triplet product needs a change of spin, and a saddle in that spin may lie lower."], "from_the_separate_reactants_to_the_saddle_without_tunnelling": {"enthalpy_at_298_K_kJ_per_mol": {"ωB97M-V": 218.5, "PBE0-D3(BJ)": 188.0, "r²SCAN-D4": 192.2, "ωB97M(2)": 300.7}, "agreement": "The 4 values agree on its sign. They span 113 kJ/mol, or 52% of ωB97M-V's.", "no_value": {"CCSD(T)": "A species has opposed spins, which this run wasn't set up to hold."}, "its_parts_kJ_per_mol": {"ωB97M-V electronic energy": 224.7, "spin–orbit shift": 0.0, "PBE0-D3(BJ) zero-point energy": -2.4, "heating to 298 K": -3.8}, "PBE0-D3(BJ)_entropy_at_298_K_J_per_mol_K": -98, "ωB97M-V_Gibbs_energy_at_1_bar_kJ_per_mol": {"298 K": 248, "500 K": 269, "700 K": 290}, "D3(BJ)_dispersion's_part_of_PBE0's_value_kJ_per_mol": -4.5}, "saddle_in_PBE0-D3(BJ)": {"imaginary_wavenumber_cm⁻¹": 996, "breaking": [{"bond": "H–H", "length_Å": 1.129, "order": 0.32}, {"bond": "Co–C", "length_Å": 2.266, "order": 0.2}], "forming": [{"bond": "C–H", "length_Å": 1.418, "order": 0.45}, {"bond": "Co–H", "length_Å": 1.538, "order": 0.48}], "moving_hydrogen's_intrinsic_charge_e": 0.1, "centre's_intrinsic_charge_e": 0.85, "atoms_Å": "Co 0.000 0.000 0.000; C 0.869 -2.047 0.434; C 0.225 -3.208 -0.186; C 0.548 -3.237 -1.511; C 1.438 -2.157 -1.791; C 1.652 -1.431 -0.630; H 1.292 -2.126 1.432; H -0.448 -3.878 0.329; H 0.174 -3.942 -2.240; H 1.881 -1.945 -2.755; H 2.451 -0.719 -0.483; C -0.845 0.710 -1.726; C -1.454 -0.479 -1.380; H -1.326 1.662 -1.528; H -0.050 0.736 -2.462; H -1.154 -1.414 -1.836; H -2.426 -0.478 -0.902; C 1.185 0.935 1.395; C 1.030 1.738 0.278; H 2.088 0.353 1.540; H 0.614 1.131 2.294; H 1.796 1.792 -0.488; H 0.331 2.566 0.286; H -0.958 -0.454 1.114; H -0.248 -1.303 0.891"}}, "rates": {"method": "Transition-state theory for this one path, with no tunnelling or recrossing, for a free precursor molecule in 100 Pa of the co-reactant. It's capped where the step or its reverse would outrun the collisions of hard spheres 5 Å across. Oxidative addition followed by reductive elimination, a common path on a centre with d electrons to spare, wasn't searched. No saddle in the product's spin was searched, nor the crossing to it, so the real rate may be higher or lower by powers of ten. It's the forward rate alone, in the high-pressure limit, so a small molecule at a reactor's pressure can be far slower, and a surface far faster. The rates aren't checked against measurements, and an error of 10 kJ/mol changes one 8-fold at 300 °C. The methods share their entropies, whose error can be tenfold too, and isn't in the spread.", "200 °C": {"log10_of_the_rate_per_s": {"ωB97M-V": -19.3, "PBE0-D3(BJ)": -16.0, "r²SCAN-D4": -16.4, "ωB97M(2)": -28.4}, "spread_across_methods_in_powers_of_ten": 12.4, "in_ωB97M-V": {"set_by": "the saddle", "ΔH_kJ_per_mol": 218, "log10_of_the_prefactor_of_exp(−ΔH/RT)_per_s": 4.7}}, "300 °C": {"log10_of_the_rate_per_s": {"ωB97M-V": -15.1, "PBE0-D3(BJ)": -12.3, "r²SCAN-D4": -12.7, "ωB97M(2)": -22.6}, "spread_across_methods_in_powers_of_ten": 10.3, "in_ωB97M-V": {"set_by": "the saddle", "ΔH_kJ_per_mol": 217, "log10_of_the_prefactor_of_exp(−ΔH/RT)_per_s": 4.7}}, "400 °C": {"log10_of_the_rate_per_s": {"ωB97M-V": -12.1, "PBE0-D3(BJ)": -9.7, "r²SCAN-D4": -10.1, "ωB97M(2)": -18.5}, "spread_across_methods_in_powers_of_ten": 8.7, "in_ωB97M-V": {"set_by": "the saddle", "ΔH_kJ_per_mol": 217, "log10_of_the_prefactor_of_exp(−ΔH/RT)_per_s": 4.8}}}, "species": [{"species": "CoCp(C2H4)2", "name": "(cyclopentadienyl)bis(ethylene)cobalt", "formula": "C9H13Co", "spin": "singlet", "spins_tried": ["singlet", "triplet"], "starts_relaxed": {"by the learned potential": 74, "by DFT, until clearly higher": 3}, "in_PBE0-D3(BJ)": {"bonds_to_the_centre": [{"ligand": "Cp", "count": 1, "binds": "by 5 of its 5 possible donor atoms", "distances_Å": {"Co–C": [2.058, 2.065, 2.081, 2.092, 2.092]}, "sum_of_those_bonds'_orders": 1.16, "ligand's_intrinsic_charge_e": -0.39}, {"ligand": "C2H4", "count": 2, "binds": "by 2 of its 2 possible donor atoms", "distances_Å": {"Co–C": [2.006, 2.006]}, "sum_of_those_bonds'_orders": 1.01, "ligand's_intrinsic_charge_e": -0.24}], "angles_degrees": {"C2H4–Co–C2H4": [98], "C2H4–Co–Cp": [131]}, "centre's_charge_e": {"intrinsic": 0.87, "Bader": 0.67}, "dipole_moment_D": 0.65, "highest_filled_level_eV": -5.78, "orbital_gap_eV": 5.23, "zero_point_energy_kJ_per_mol": 510.9, "entropy_at_298_K_J_per_mol_K": 411, "strongest_harmonic_infrared_bands_[cm⁻¹,km/mol]": [[433, 42], [835, 44], [1239, 40], [1258, 39], [3143, 48]], "atoms_Å": "Co 0.000 0.000 0.000; C 0.504 -1.819 0.877; C -0.236 -2.028 -0.310; C 0.487 -1.473 -1.403; C 1.665 -0.898 -0.894; C 1.666 -1.093 0.515; H 0.223 -2.123 1.871; H -1.196 -2.515 -0.378; H 0.171 -1.469 -2.434; H 2.417 -0.374 -1.463; H 2.423 -0.734 1.195; C -1.542 0.726 -1.057; C -1.970 0.312 0.208; H -1.447 1.779 -1.287; H -1.723 0.099 -1.923; H -2.486 -0.633 0.328; H -2.210 1.042 0.969; C 0.355 1.407 1.382; C 0.805 1.830 0.128; H 1.056 1.028 2.116; H -0.544 1.831 1.811; H 1.860 1.779 -0.116; H 0.261 2.585 -0.424"}}, {"species": "H2", "name": "hydrogen", "formula": "H2", "smiles": "[H][H]", "spin": "singlet"}, {"species": "CoH(C2H4)2", "name": "bis(ethylene)hydridocobalt", "formula": "C4H9Co", "spin": "triplet", "⟨S²⟩_in_ωB97M-V": 2.033, "spins_tried": ["singlet", "triplet"], "electronic_energies_of_other_low_spins_over_this_one_kJ_per_mol": {"singlet": {"ωB97M-V": 78.9, "PBE0-D3(BJ)": 82.5, "r²SCAN-D4": 39.4, "ωB97M(2)": -70.8}}, "starts_relaxed": {"by the learned potential": 66, "by DFT, until clearly higher": 2}, "in_PBE0-D3(BJ)": {"bonds_to_the_centre": [{"ligand": "H", "count": 1, "distances_Å": {"Co–H": 1.574}, "bond_order": 0.49, "relaxed_force_constant_N_per_m": 181, "ligand's_intrinsic_charge_e": -0.45}, {"ligand": "C2H4", "count": 2, "binds": "by 2 of its 2 possible donor atoms", "distances_Å": {"Co–C": [2.03, 2.107]}, "sum_of_those_bonds'_orders": 0.69, "ligand's_intrinsic_charge_e": -0.27}], "angles_degrees": {"C2H4–Co–C2H4": [121], "C2H4–Co–H": [118]}, "centre's_charge_e": {"intrinsic": 0.98, "Bader": 0.75}, "centre's_intrinsic_spin_population": 2.11, "dipole_moment_D": 2.32, "highest_filled_level_eV": -6.0, "orbital_gap_eV": 4.68, "zero_point_energy_kJ_per_mol": 295.4, "entropy_at_298_K_J_per_mol_K": 359, "strongest_harmonic_infrared_bands_[cm⁻¹,km/mol]": [[377, 68], [446, 36], [1274, 108], [1551, 38], [1773, 278]], "atoms_Å": "Co 0.000 0.000 0.000; H 0.618 -1.141 -0.892; C -1.665 0.377 -1.099; C -1.785 1.119 0.063; H -2.142 -0.593 -1.191; H -1.365 0.833 -2.035; H -2.359 0.737 0.901; H -1.600 2.184 0.072; C 1.703 0.628 0.911; C 0.659 1.301 1.521; H 2.331 1.107 0.169; H 2.113 -0.276 1.349; H 0.237 0.932 2.451; H 0.449 2.337 1.293"}}, {"species": "CpH", "name": "cyclopentadiene", "formula": "C5H6", "smiles": "C1=CCC=C1", "spin": "singlet"}], "notes_on_the_results": {"doubts": ["ωB97M-V's reaction energy is 95 kJ/mol below CCSD(T)'s 228 (both electronic), so the main value is unsure.", "The reaction energy by ωB97M(2) lies 164 kJ/mol outside the range of ωB97M-V, PBE0-D3(BJ) and r²SCAN-D4. Either side may be wrong, as where one determinant describes a species badly.", "The barrier by ωB97M(2) lies 82 kJ/mol outside the range of ωB97M-V, PBE0-D3(BJ) and r²SCAN-D4. Either side may be wrong, as where one determinant describes a species badly.", "The methods disagree on the spin of CoH(C2H4)2: the singlet is lower in ωB97M(2). Every value is for the triplet.", "In ωB97M-V, the saddle is a mixture of spins (⟨S²⟩ is 0.86, against 0.00 for a pure singlet), and its energy isn't corrected for that.", "CCSD(T) is unsure for CoCp(C2H4)2, whose T1 diagnostic is 0.042.", "CCSD(T) is unsure for the saddle, whose T1 diagnostic is 0.057."]}, "run_times": ["search over shapes, conformers and spins, with the learned potential OrbMol-v2, 4 runs (2 to 23 atoms): 10 to 280 s each on 4 vCPUs (AMD EPYC, Intel Xeon).", "PBE0-D3(BJ) relaxations and vibrations, in the DFT code (23 atoms): 572 s on 8 vCPUs (AMD EPYC).", "single points in four functionals, with PBE0's charges and bond orders, in the DFT code, 2 runs (23 to 25 atoms): 666 to 720 s each on 8 vCPUs (AMD EPYC).", "PBE0-D3(BJ) relaxations and vibrations, in the DFT code, 3 runs (2 to 14 atoms): 3 to 363 s each on 4 vCPUs (AMD EPYC).", "single points in four functionals, with PBE0's charges and bond orders, in the DFT code, 4 runs (2 to 14 atoms): 10 to 465 s each on 4 vCPUs (AMD EPYC).", "CCSD(T) in a triple-zeta basis, and MP2 in a quadruple-zeta one, in the DFT code, 2 runs (23 to 25 atoms): 32 to 65 s each on one H200.", "CCSD(T) in a triple-zeta basis, and MP2 in a quadruple-zeta one, in the DFT code (2 atoms): 3 s on 4 vCPUs (AMD EPYC).", "CCSD(T) in a triple-zeta basis, and MP2 in a quadruple-zeta one, in the DFT code (14 atoms): 653 s on 16 vCPUs (AMD EPYC).", "CCSD(T) in a triple-zeta basis, and MP2 in a quadruple-zeta one, in the DFT code (11 atoms): 24 s on 8 vCPUs (AMD EPYC).", "search for the saddle point, with the learned potential OrbMol-v2 (25 atoms): 906 s on 4 vCPUs (AMD EPYC).", "PBE0-D3(BJ) saddle search and vibrations, in the DFT code (25 atoms): 1,637 s on 8 vCPUs (AMD EPYC)."]}